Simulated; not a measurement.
{"formula": "Ac2O2(CN2)", "space_group": "P-3m1", "property": "Bader charges", "method": {"name": "r²SCAN, with Bader's analysis of the density", "program": "our DFT code", "known_error": "In our tests on over 100 crystals, our DFT code's and VASP's mean charges of an element differed by 0.01 e in the median, and by about 0.3 e at most, in perchlorates, where our DFT code's match a calculation with all the electrons."}, "notes": ["A Bader charge is not an oxidation state: in a salt it's usually smaller, and in an alloy it also counts how the atoms share the space.", "Our own script averages the atoms' charges, and gives any maximum of the density on a bond between two like atoms of a non-metal or metalloid to those atoms.", "The values leave out spin–orbit coupling.", "The remaining notes are on the crystal's structure and ground state.", "The gap in r²SCAN is typically 20 to 30% too narrow, by our tests."], "values": {"mean_charges_e": {"Ac": 2.26, "C": 1.69, "O": -1.45, "N": -1.65}, "mean_basin_volumes_Å3": {"Ac": 23.2, "C": 8.6, "O": 16.1, "N": 20.1}}, "structure": {"cell": {"a": 4.161, "c": 8.562}, "sites": [["Ac", "2d", "1/3", "2/3", 0.3141], ["C", "1a", 0, 0, 0], ["O", "2d", "1/3", "2/3", 0.6039], ["N", "2c", 0, 0, 0.1437]], "relaxed_in": "r²SCAN", "starting_structure": "a calculated one, made by putting other elements into a structure from the Materials Project or the Crystallography Open Database and relaxing it with the learned potential PET-OMat"}, "ground_state": {"method": "r²SCAN", "program": "our DFT code", "energy_above_hull_meV_per_atom": 0, "magnetic_order": "none"}, "run_times": {"this_property": ["Our DFT code, r²SCAN single point with Bader charges (7 atoms, 375 k-points): 21 s on 4 vCPUs (Intel Xeon)."]}}